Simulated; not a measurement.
{"formula": "Ga2TeSeS", "space_group": "Cc", "property": "effective masses", "method": {"name": "r²SCAN+rVV10 without spin–orbit coupling or phonons, as the bare bands' conductivity masses, averaged over each edge's carriers at 300 K", "program": "The DFT code and BoltzTraP2 26.3.1", "known_error": "In our tests against HSE06 with spin–orbit coupling, r²SCAN's mean masses were 8% off for the electrons of 12 semiconductors and 13% off for the holes of nine, which were mostly too light."}, "notes": ["A carrier's mass is the harmonic mean over directions.", "The distance to the next band is the least at one k-point, among the states within 0.1 eV of the edge.", "Spin–orbit coupling on its heavy atoms can change the masses markedly.", "Coordinates of k are in the reciprocal axes of the conventional cell.", "The remaining notes are on the crystal's structure and ground state.", "Without spin–orbit coupling, a narrow gap in r²SCAN+rVV10 of a compound of Sb, Te, Hg or Tl can be too wide as well as too narrow."], "values": {"electron_mass_mₑ": 0.2, "electron_masses_by_direction_mₑ": {"at 4° from the normal to the ab plane": 0.14, "at 4° from a": 0.23, "along b": 0.3}, "electron_density_of_states_mass_mₑ": 0.2, "effective_density_of_conduction_states_at_300_K_per_cm3": 2.2e+18, "conduction_bottom_at": "Γ", "distance_to_the_next_conduction_band_eV": 0.36, "hole_mass_mₑ": 0.93, "hole_masses_by_direction_mₑ": {"at 5° from c": 0.46, "at 5° from the normal to the bc plane": 1.8, "along b": 1.9}, "hole_density_of_states_mass_mₑ": 1.7, "effective_density_of_valence_states_at_300_K_per_cm3": 5.5e+19, "valence_top_at": "near k = (0, 0.26, 0)", "distance_to_the_next_valence_band_eV": 0.93}, "structure": {"cell": {"a": 11.77, "b": 7.037, "c": 7.201, "beta": 120.04}, "sites": [["Ga", "4a", 0, 0.0655, 0], ["Ga", "4a", 0.1703, 0.4133, 0.4928], ["Te", "4a", 0.2201, 0.1005, 0.6913], ["Se", "4a", 0.0339, 0.4071, 0.103], ["S", "4a", 0.3707, 0.427, 0.126]], "relaxed_in": "r²SCAN+rVV10", "starting_structure": "a calculated one from the Open Quantum Materials Database"}, "ground_state": {"method": "r²SCAN+rVV10", "program": "dft", "energy_above_hull_meV_per_atom": 54, "magnetic_order": "none"}, "run_times": {"this_property": ["r²SCAN+rVV10 single point with band energies, 5 runs (10 atoms, 96 k-points): from 12 s (bands at 68 k-points) to 48 s (bands at 320 k-points) on 16 vCPUs, summing to 2.9 min.", "r²SCAN+rVV10 single point with band energies (10 atoms, 96 k-points, bands at 5 k-points): 30 s on 4 vCPUs (Intel Xeon).", "BoltzTraP2, band interpolation and Boltzmann transport (10 atoms, 3 bands, 570 irreducible k-points): 30 s on 4 vCPUs (AMD EPYC).", "Together these used 51 vCPU-minutes."]}}